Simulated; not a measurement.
{"formula": "Y3Au4Al2", "space_group": "C2/m", "property": "plasma frequency and Fermi velocity", "method": {"name": "r²SCAN", "program": "The DFT code and BoltzTraP2 26.3.1", "known_error": "In our tests on 28 metals, its plasma frequencies missed the measured ones by 13% in the median and were mostly too high, most of all in the magnets Fe and FeSn, at 1.7 and 2.6 times the measured."}, "notes": ["BoltzTraP2 interpolated the bands from 852 irreducible k-points. The sums over the Fermi surface are at 300 K, without spin–orbit coupling. The plasma frequency is Drude's, unscreened. All electrons are taken to have one mean free path λ, which isn't calculated. Correlations that make electrons heavier are left out."], "values": {"plasma_frequency_eV": 3.95, "rms_fermi_velocity_1e5_m_per_s": 5.36, "resistivity_times_mean_free_path_1e-16_ohm_m2": 17.9, "lowest_plasma_frequency_eV": 3.03, "highest_plasma_frequency_eV": 4.56, "resistivity_times_mean_free_path_along_best_axis_1e-16_ohm_m2": 14.3, "resistivity_times_mean_free_path_along_worst_axis_1e-16_ohm_m2": 29.8}, "structure": {"cell": {"a": 10.773, "b": 4.509, "c": 8.651, "beta": 115.03}, "sites": [["Y", "2a", 0, 0, 0], ["Y", "4i", 0.3564, 0, 0.3097], ["Au", "4i", 0.0835, 0, 0.4047], ["Au", "4i", 0.2826, 0, 0.9269], ["Al", "4i", 0.3423, 0, 0.6699]], "relaxed_in": "r²SCAN", "starting_structure": "a calculated one from the Alexandria database"}, "ground_state": {"method": "r²SCAN", "program": "dft", "energy_above_hull_meV_per_atom": 10, "magnetic_order": "none"}, "notes_on_the_results": {"notes": ["The plasma frequency is 4.56 eV along b, 4.11 normal to the bc plane and 3.03 along c, with a root mean square of 3.95. On their own k-mesh, these sums have 0.44 states per eV and atom at the Fermi level.", "The resistivity times λ is 14.3 × 10⁻¹⁶ Ω m² along b, 15.5 normal to the bc plane and 29.8 along c, with a harmonic mean of 17.9."]}, "run_times": {"this_property": ["r²SCAN single point with band energies, 5 runs (9 atoms, 240 k-points): from 13 s (bands at 116 k-points) to 21 s (bands at 852 k-points) on 16 vCPUs (AMD EPYC), summing to 88 s.", "BoltzTraP2, band interpolation and Boltzmann transport, 3 runs (9 atoms, 5 bands): from 3 s (116 irreducible k-points) to 6 s (852 irreducible k-points) on 4 vCPUs (AMD EPYC), summing to 13 s.", "Together these used 24 vCPU-minutes."]}}